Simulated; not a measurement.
{"formula": "AgCrHfS4", "space_group": "P2/m", "property": "refractive index and optical absorption", "method": {"name": "r²SCAN by independent particles, moved to HSE06's gap, without excitons, local fields, phonons or spin–orbit coupling", "program": "dft", "known_error": "We have no test on magnets, and in our tests on 54 other crystals with direct gaps over 1.2 eV, it missed the refractive index measured below the gap by 3% on average."}, "notes": ["In a magnet one shift for all transitions is crude, and those within an ion's own shell, which colour many such crystals, are missing.", "HSE06 can open a false gap in a magnetic chalcogenide, pnictide or intermetallic compound of V, Cr, Fe, Co or Ni that is really a metal, or make a real gap far too wide: in one of our tests three times the measured one.", "The onsets share the error of HSE06's gap. In our tests on 44 magnetic insulators of 3d metals, HSE06 missed the measured gap, mostly an edge of absorption, by 0.7 eV on average, and was usually too wide.", "The remaining notes are on the crystal's structure and ground state.", "r²SCAN can choose the wrong magnetic order, or give one to a crystal that really has none."], "caution": "Some of these results are doubtful; see the notes after them.", "values": {"refractive_index_at_long_wavelengths": 2.92, "electronic_permittivity": 8.53, "refractive_index_at_589_nm": 3.52, "refractive_index_at_589_nm_by_polarisation": {"at 36° from c": 3.22, "at 36° from a": 3.68, "along b": 3.68}, "birefringence_at_long_wavelengths": 0.209, "birefringence_at_589_nm": 0.46, "abbe_number": null, "onset_of_direct_absorption_at_1_per_μm_eV": 1.78, "onset_above_band_gap_eV": 0.1, "onset_of_direct_absorption_at_10_per_μm_eV": 2.27, "direct_absorption_at_589_nm_per_μm": 6.0, "efficiency_of_an_ideal_solar_cell_0.5_μm_thick_by_direct_absorption_percent": 26.0}, "structure": {"cell": {"a": 6.148, "b": 3.594, "c": 6.464, "beta": 90.88}, "sites": [["Ag", "1a", 0, 0, 0], ["Cr", "1c", 0, 0, 0.5], ["Hf", "1h", 0.5, 0.5, 0.5], ["S", "2m", 0.3226, 0, 0.2795], ["S", "2n", 0.1581, 0.5, 0.7131]], "relaxed_in": "r²SCAN", "starting_structure": "a calculated one from the Materials Project"}, "ground_state": {"method": "r²SCAN", "program": "dft", "energy_above_hull_meV_per_atom": 24, "magnetic_order": "antiferromagnetic"}, "notes_on_the_results": {"notes": ["Every transition is moved up by 0.53 eV, which makes the least direct gap 1.68 eV, as in HSE06. That is also its band gap.", "The transition across r²SCAN's least direct gap is weak: its Kane energy 2|p|²/m is 0.84 eV, as a mean over polarisations. The first transition at that point whose mean Kane energy is 1 eV or more lies 0.21 eV higher.", "Some polarisation reaches 1 per μm at 1.69 eV, and at 2.28 eV all of them do, a spread of 0.59 eV. The first polarisation lies at 44° from a and the last at 43° from a, 87° apart.", "Up to 9 eV, the mean ε₂, smoothed by 0.1 eV, has a peak of 9.4 at 3.2 eV.", "Light of 589 nm lies above the direct gap, so the index there is the real part of a complex one, which we haven't tested and which can change fast with the wavelength. The mean index rises by 0.3683 from 656 to 486 nm, for an Abbe number of 6.9, which doesn't count, since the crystal absorbs at or near those wavelengths.", "Sunlight (AM1.5G) offers 23.1 mA/cm² above the band gap of 1.68 eV, of which a film 500 nm thick on a mirror, with no reflection at its front, absorbs 20.5. With only the radiative loss of a perfect absorber with that gap, a film's efficiency would be 26.0%.", "The remaining notes are on the crystal's structure and ground state.", "Another structure of this formula, one from the Materials Project in space group Imma, lies 20 meV per atom below the crystal.", "Without a U, the gap in r²SCAN of a compound with moments on an open d shell can be several times too narrow."]}, "run_times": {"this_property": ["HSE06 single point with band energies (14 atoms, 30 k-points, bands at 9 k-points, spin-polarised): 57 s on 16 vCPUs (AMD EPYC).", "r²SCAN single point with independent-particle optics (14 atoms, 126 k-points, 63-point k-mesh for the optics, 158 bands, k·p interpolation between the k-points, spin-polarised): 57 s on 16 vCPUs (AMD EPYC).", "r²SCAN single point with independent-particle optics (14 atoms, 126 k-points, 1 k-point for the optics, 41 empty bands, spin-polarised): 21 s on 16 vCPUs (AMD EPYC).", "Together these used 36 vCPU-minutes."]}}